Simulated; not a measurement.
{"formula": "Tl3PrDy2Te6", "space_group": "C2/m", "property": "refractive index and optical absorption", "method": {"name": "r²SCAN+rVV10 by independent particles, moved to HSE06's gap, without excitons, local fields, phonons or spin–orbit coupling", "program": "our DFT code", "known_error": "We have no test with 4f electrons held in the core, and in our tests on 54 other crystals with direct gaps over 1.2 eV, it missed the refractive index measured below the gap by 3% on average."}, "notes": ["The onsets share the error of HSE06's gap. In our tests on six semiconductors with 4f electrons in the core, HSE06's gap was narrower than the measured one, mostly an edge of absorption, by 0.35 eV on average and by up to 0.6.", "Coordinates of k are in the reciprocal axes of the conventional cell.", "The remaining notes are on the crystal's structure and ground state.", "Pr and Dy are calculated as trivalent, with their 4f electrons held in the core, so those moments and levels are left out. Their PAW files are pslibrary's, regenerated with an added f projector that was set by agreement with VASP.", "Without spin–orbit coupling, a narrow gap in r²SCAN+rVV10 of a compound of Sb, Te, Hg or Tl can be too wide as well as too narrow.", "With spin–orbit coupling a gap in r²SCAN+rVV10 is usually too narrow, so it needn't be nearer the real one than the gap without.", "The ground state's values with spin–orbit coupling are our DFT code's without it, plus the changes that VASP finds in r²SCAN, since our DFT code can't add it with our PAW files that hold 4f electrons in the core."], "caution": "Some of these results are doubtful; see the notes after them.", "structure": {"cell": {"a": 7.717, "b": 13.362, "c": 8.481, "beta": 107.65}, "sites": [["Tl", "2a", 0, 0, 0], ["Tl", "4g", 0, 0.337, 0], ["Pr", "2d", 0, 0.5, 0.5], ["Dy", "4h", 0, 0.1672, 0.5], ["Te", "4i", 0.2286, 0, 0.7163], ["Te", "8j", 0.2449, 0.3284, 0.7195]], "relaxed_in": "r²SCAN+rVV10", "starting_structure": "a calculated one from the Alexandria database"}, "values": {"refractive_index_at_long_wavelengths": 3.01, "electronic_permittivity": 9.09, "refractive_index_at_589_nm": 3.56, "refractive_index_at_589_nm_by_polarisation": {"along b": 3.54, "at 4° from a": 3.55, "nearly perpendicular to the ab plane": 3.58}, "birefringence_at_long_wavelengths": 0.045, "birefringence_at_589_nm": 0.036, "abbe_number": null, "onset_of_direct_absorption_at_1_per_μm_eV": 2.23, "onset_above_band_gap_eV": 1.29, "onset_of_direct_absorption_at_10_per_μm_eV": 2.75, "direct_absorption_at_589_nm_per_μm": 0.13, "efficiency_of_an_ideal_solar_cell_0.5_μm_thick_by_direct_absorption_percent": 6.1}, "ground_state": {"method": "r²SCAN+rVV10", "program": "our DFT code", "energy_above_hull_meV_per_atom": 3, "magnetic_order_without_4f_moments": "none"}, "notes_on_the_results": {"notes": ["Every transition is moved up by 0.23 eV, which makes the least direct gap 1.64 eV, as in HSE06. The band gap in HSE06 is 0.94 eV, and without phonons nothing is absorbed between the two.", "The transition across r²SCAN+rVV10's least direct gap, at the zone-boundary point k = (0, 0, 0.5), is forbidden or nearly so: its Kane energy 2|p|²/m is under 0.01 eV. The first transition at that point whose mean Kane energy is 1 eV or more lies 0.99 eV higher.", "Direct absorption that is under 1 per μm, but can still matter in a thick piece, begins at the least direct gap of 1.64 eV.", "The polarisations' onsets lie close together: their spread, from where one reaches 1 per μm to where all do, is 0.03 eV.", "Up to 9 eV, the mean ε₂, smoothed by 0.1 eV, has peaks of 13 at 3.0 eV and 19 at 4.3 eV.", "Light of 589 nm lies above the direct gap, so the index there is the real part of a complex one, which we haven't tested and which can change fast with the wavelength. The mean index rises by 0.5825 from 656 to 486 nm, for an Abbe number of 4.4, which doesn't count, since the crystal absorbs at or near those wavelengths.", "Sunlight (AM1.5G) offers 51.4 mA/cm² above the band gap of 0.94 eV, of which a film 500 nm thick on a mirror, with no reflection at its front, absorbs 10.8 by direct transitions. With only the radiative loss of a perfect absorber with that gap, a film's efficiency would be 6.1%. With so indirect a gap a real film also absorbs with a phonon's help, as silicon does, and could be far more efficient.", "If p, d or f levels of Tl and Te form a band edge, spin–orbit coupling mixes them, which can brighten a weak or forbidden transition, though not one that parity forbids. The 4f electrons of Pr and Dy are held in the core, so every transition from or to them is missing, and the real crystal can absorb light below these onsets.", "Spin–orbit coupling, which is left out, narrows the least direct gap by an estimated 0.21 eV, and may move the onsets by as much. The absorption at 589 nm could then be much stronger.", "The remaining notes are on the crystal's structure and ground state.", "The ground state's band edges weren't searched for again with spin–orbit coupling, so its gap with that may be too wide."]}, "run_times": {"this_property": ["Our DFT code, HSE06 single point with band energies (12 atoms, 36 k-points, bands at 5 k-points): 4.0 min on 32 vCPUs (Intel Xeon).", "Our DFT code, r²SCAN+rVV10 single point with independent-particle optics (12 atoms, 100 k-points, 171 bands, k·p interpolation between the k-points): 72 s on 16 vCPUs (Intel Xeon).", "Our DFT code, r²SCAN+rVV10 single point with independent-particle optics (12 atoms, 100 k-points, 1 k-point for the optics, 36 empty bands): 24 s on 16 vCPUs (Intel Xeon).", "Together these used 2.5 vCPU-hours."]}}